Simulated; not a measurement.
{"formula": "MgIn2Te4", "space_group": "R-3m", "property": "relaxed structure and formation energy", "method": {"name": "r²SCAN+rVV10", "program": "dft", "known_error": "On layered crystals in our tests, it missed measured formation enthalpies by 0.08 eV per atom and volumes by 1.9% on average. Its competing phases and elements may have used any of our builds. Put on one zero, their energies agreed within 0.13 meV per atom in nine of ten, but about one magnetic run in fifty ended in another state."}, "notes": ["A learned potential took the relaxation's first steps, and DFT finished it. No distortion of lower symmetry was looked for, except any that an order of spins or orbitals brings, so the crystal may be unstable against one.", "The values with spin–orbit coupling rest on a further run, with no atom moved. All the others leave it out.", "The hull is built from a list of measured and predicted phases of these elements, in the same method. Most of those were relaxed by a learned potential and then loosely by DFT, which in a few left the potential's cell as it was.", "A label such as Te1 counts that element's sites, in the structure's order.", "The formation energy is relative to hcp Mg, fcc In and trigonal Te.", "Without spin–orbit coupling, a narrow gap in r²SCAN+rVV10 of a compound of Sb, Te, Hg or Tl can be too wide as well as too narrow.", "With spin–orbit coupling a gap in r²SCAN+rVV10 is usually too narrow, so it needn't be nearer the real one than the gap without."], "caution": "Some of these results are doubtful; see the notes after them.", "structure": {"cell": {"a": 4.381, "c": 43.156}, "sites": [["Mg", "3a", 0, 0, 0], ["In", "6c", 0, 0, 0.2365], ["Te", "6c", 0, 0, 0.1275], ["Te", "6c", 0, 0, 0.2993]], "relaxed_in": "r²SCAN+rVV10", "before_relaxation": {"source": "a guess, made by putting other elements into a known structure and scaling its cell", "space_group": "R-3m", "cell": {"a": 4.481, "c": 44.333}, "sites": [["Mg", "3a", 0, 0, 0], ["In", "6c", 0, 0, 0.238], ["Te", "6c", 0, 0, 0.1252], ["Te", "6c", 0, 0, 0.2999]]}}, "values": {"formation_energy_eV_per_atom": -0.595, "energy_above_hull_meV_per_atom": 11, "cohesive_energy_eV_per_atom": 3.04, "band_gap_eV": 0.63, "gap_is_direct": false, "least_direct_gap_eV": 0.67, "density_g_per_cm3": 5.31, "volume_Å3_per_atom": 34.16, "magnetic_order": "none", "formation_energy_with_spin_orbit_eV_per_atom": -0.59, "band_gap_with_spin_orbit_eV": 0.42, "least_direct_gap_with_spin_orbit_eV": 0.42, "dimensions_of_bonding": 2, "is_polar": false, "nearest_neighbours_Å": {"In–Te": 2.71, "Mg–Te": 2.93}, "neighbours": {"Mg": "6 Te at 2.93 Å [MgTe₆ octahedron, angles 83 to 97°]", "In": "4 Te (1 at 2.71 and 3 at 2.86 Å) [InTe₄ tetrahedron, angles 100 to 118°]", "Te1": "3 In at 2.86 Å", "Te2": "1 In at 2.71 Å and 3 Mg at 2.93 Å"}, "lowest_mixture_of_other_formulas": [{"formula": "MgIn6Te10", "space_group": "C2", "share_of_atoms": 0.809, "formation_energy_eV_per_atom": -0.493, "structure_is_by_analogy": true}, {"formula": "MgTe", "space_group": "P6_3mc", "share_of_atoms": 0.191, "formation_energy_eV_per_atom": -1.029, "structure_is_from": "the Materials Project"}], "energy_above_that_mixture_meV_per_atom": 0}, "measured": ["Measured on In2MgTe4 (β-Cu2HgI4 type, I-42m): density 5.39 g/cm³."], "notes_on_the_results": {"notes": ["With a gap as narrow as this crystal's, r²SCAN+rVV10 can put the wrong valley lowest, as it does in Ge.", "Through its 6 Te, Mg shares edges with 6 Mg, and corners with 6 In. Through its 4 Te, In shares corners with 3 Mg and 6 In (In–Te–In 100°).", "The strongest bonds, judged by their lengths, form layers, and the shortest contact between those is Te–Te at 4.22 Å.", "The crystal lies 11 meV per atom above another structure of this formula, one from the Materials Project in space group I-4. That structure has a formation energy of −0.606 eV per atom and 35.2 Å³ per atom, and is listed with 7 atoms in its primitive cell. On its own mesh of k-points, that structure's gap is 1.7 eV in r²SCAN+rVV10.", "No moments survive from a start with parallel spins.", "The band gap is indirect, from a point near k = (0, 0.12, 0.61) to Γ. At their nearest, the two edges' k-points lie 0.21 Å⁻¹ apart. The least direct gap lies at Γ. Here k is in the reciprocal axes of the conventional cell."]}, "run_times": {"relaxation_and_ground_state": ["The learned potential PET-MAD, first guess at the structure, which DFT may not use (7 atoms): 9 s on 4 vCPUs (Intel Xeon).", "r²SCAN+rVV10 single point, 2 runs (7 atoms): 7 s (64 k-points) and 10 s (49 k-points, spin-polarised) on 4 vCPUs (AMD EPYC).", "r²SCAN+rVV10 relaxation (7 atoms, 100 k-points, 8 steps): 22 s on 4 vCPUs (AMD EPYC).", "r²SCAN+rVV10 relaxation (7 atoms, 196 k-points, 2 steps): 8 s on 16 vCPUs (AMD EPYC).", "r²SCAN+rVV10 single point with band energies, 3 runs (7 atoms, 98 k-points): from 8 s (bands at 11 k-points) to 16 s (bands at 60 k-points) on 4 vCPUs (AMD EPYC), summing to 34 s.", "r²SCAN+rVV10+SOC single point with band energies, 2 runs (7 atoms, 64 k-points): 5 s (bands at 8 k-points) and 9 s (with a search for the band edges over many further k-points) on 16 vCPUs (AMD EPYC).", "Together these used 11 vCPU-minutes."]}}